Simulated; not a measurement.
{"title": "A matched pair for the selective deposition of Mo: Mo(NMe₂)₄, with no inhibitor, on Ru(0001) and on SiO₂", "precursor": "Mo(NMe₂)₄ [tetrakis(dimethylamido)molybdenum]", "co-reactant": "H₂ [hydrogen]", "series": ["Selective deposition: Mo(NMe₂)₄ [tetrakis(dimethylamido)molybdenum], with no inhibitor, on two surfaces. The first is each member in turn, and the second is amorphous SiO₂ with 4.1 OH per nm²", "Selective deposition: each precursor, with no inhibitor, on two surfaces. The first is bare Ru(0001), and the second is amorphous SiO₂ with 4.1 OH per nm²"], "method": "Plane-wave PAW DFT, on periodic slabs. Learned potentials quenched any glass and proposed the poses and paths, and r²SCAN+rVV10 refined the lowest, so it gives the structures, bond lengths and charges. The other functionals' energies are single points on those structures, with hybrids only where the slab has a gap. A lower pose or path may exist, and only a few sorts of first reaction were searched.", "known_errors": "Such calculations failed our test of whether they predict a measured selectivity. A kinetic rule, which we fixed beforehand, turned their energies into a call of growth on one surface, on the other, or with no selectivity. It was right for 22 of 50 published cases (44%), where always saying “no selectivity” is right for 25. Of the 25 selective cases it got 6 and had 3 backwards, and it called 9 of the other 25 selective. Where all the functionals agreed it was right for 19 of 38. On 24 further cases it got 11, as does that same guess. This tests the slabs, the energies and that rule together, and says nothing of any one energy's accuracy. The simpler comparisons of rates that are given here weren't tested themselves, and neither they nor the methods' agreement should be read as a forecast of whether or where a film grows. Each surface is one small, ideal patch, which is taken to stay as it is. A rate is that of the most reactive site that was found, however scarce, so a face with few such sites can seem as reactive as one with many. Steps, grain boundaries, dirt, later reactions, the precursor's decomposition in the gas and the growth of nuclei are left out, so a ratio of first steps' rates isn't a film's selectivity. This method's transition states missed our check against measurements: r²SCAN+rVV10 put 18 of 19, mostly of small molecules on silicon and metals, lower against the gas than experiments do, and was off by 0.38 eV on average (76% of their mean size, or 3.7 decades in a rate at 250 °C), and rev-vdW-DF2 by 0.30 eV (59%). A second check judged r²SCAN+rVV10's mean errors by pass marks that we fixed beforehand. Its measurements are mostly of small molecules, and its desorptions mostly of weakly bound ones, near 200 K. The 55 free-energy barriers to desorption from metals were 22% off, mostly too high, which passes, but is no better than guessing one value for all (rev-vdW-DF2 was 30% off, mostly too low, and misses). Without Au and Ag r²SCAN+rVV10's error is 32%, which would miss. The 31 on bare oxides and graphite were 18% off, which passes (rev-vdW-DF2 was 29% off, and misses). The 20 prefactors of desorption were 1.5 decades off, mostly too high, which only just passes, but is no better than guessing one value for all. The 16 free-energy barriers to a first reaction on metals were 26% off, mostly too low, which misses (rev-vdW-DF2 was 26% off, mostly too low, and misses). The 14 free-energy barriers to a layer's decomposition on metals were 51% off, mostly too high, which misses, and is no better than guessing one value for all (rev-vdW-DF2 was 50% off, and misses). The worst was four times too high, in a perfect layer that left its fragments no free site, and 3 more layers gave no value. The 10 chances that a precursor reacts at a collision were 4.2 decades off, too high in 8, which misses, and is no better than guessing one value for all (rev-vdW-DF2 was 4.0 decades off, too high in 8, and misses). About half of those references are our estimates from the dose that saturates a face, whereas the calculation is for its best site. The 12 chances that H₂ or CH₄ reacts at a collision with a metal were 1.6 decades off, too high in 12, which passes (rev-vdW-DF2 was 1.0 decades off, too high in 10, and passes). The 43 full layers' densities were 27% off, which misses. On metals the outcome was right for 42 of 43 molecules that react on heating, and 18 of 27 that leave whole, which misses. Another 5 of its slowest cases hadn't ended. No rate was checked for a precursor of Mo, Ru or Hf, on a native oxide, or for any precursor on a layer. The SiO₂ slab isn't in its lowest form. The values here count from the slab as it was prepared, unless they say otherwise.", "definitions": "Energies are electronic ones, in eV, with no zero-point term. A binding energy, a top and a reaction energy count from the surface and the molecule apart, and are negative where they lie lower. A reaction's top is its highest saddle, or what stands in for one, and its products may lie higher still. Its barrier is that top above the whole molecule's bound state, as it's given. No barrier was searched between that state and the gas or a path's start, so the desorption barrier is taken as the binding's size. A reaction's values are those of the site where its path was followed, and its product may lie lower at another. A table of the fastest reaction's rates takes each method's own fastest at each temperature. A star marks what is bound to the surface, and ·H a molecule or ligand that has taken up a hydrogen.", "rates": {"about": "Rates are by transition-state theory, from each named method's energies on r²SCAN+rVV10's structures, with a value for each temperature. The spread is the range of the methods' logarithms. rev-vdW-DF2 and optB88-vdW are close kin, so their agreement shows little. Gases are ideal, with their translation, rigid rotation, symmetry number and spin. Calculated vibrations are r²SCAN+rVV10's harmonic ones, of the whole molecule and of the surface's light atoms that it engages. A small imaginary one counts as real, and any under 50 cm⁻¹ is raised to that. Estimated vibrations come from a rule of ours, which turns a gas's rigid motions into soft vibrations and is fitted to calculated ones, so their prefactors are only typical ones. On 919 calculated states, most of them outside that fit, it misses the free energy's thermal part by 12% on average (about 13-fold in a rate at 280 °C), and by far more with bulky ligands, so it's shifted to match a like calculated state where there is one. Every site is taken to cover 0.2 nm², to match the calculated one, to ignore its neighbours and to trap each molecule that strikes it while it's empty. Desorption follows from that by detailed balance. “At once” marks a constant over kT/h, about 10¹³ s⁻¹, where this theory fails and no spread is given. A reaction's rate is how fast an unreacted site is converted for good, if that were its only reaction. A product can fall back until its by-product leaves, or until a further step uses it up, which is assumed to take a second. Only the time that a site spends unreacted is counted, so a rate can exceed that step's. A reaction with no barrier, whose product lies below the bound molecule, is taken straight from the gas, with no wait as that molecule, so its rate is an upper limit. An H atom that splits off an arriving molecule on a metal is assumed not to return. The rate includes the wait for a molecule, so it can't exceed the collisions, and methods that all reach that limit may still differ on the barrier. Tunnelling, other conformers and a weakly bound molecule's free gliding are left out, so the spread isn't the whole error. These are single steps on an ideal face, and not rates of growth.", "celsius": [150, 250, 350], "pressures_Pa": {"precursor": 10, "co-reactant": 100}}, "surfaces": {"Ru(0001)": {"is": "bare Ru(0001)", "work_function_eV": {"r²SCAN+rVV10": 5.15}}, "SiO₂": {"is": "amorphous SiO₂ with 4.1 OH per nm²", "note": "This is one patch of 1.5 nm² of one glass, whose sites differ from each other and from other patches'. It has strained small rings, and hollows about 5 Å deep.", "slab's_band_edges_from_the_vacuum_eV": {"r²SCAN+rVV10": {"highest_filled": -8.15, "lowest_empty": -1.93}, "HSE06-D3(BJ)": {"highest_filled": -9.09, "lowest_empty": -1.75}}}}, "precursor_on_the_clean_surfaces": {"Ru(0001)": {"cell": "1.01 nm², 64 atoms before the gas, 3×3 k-points and 510 eV", "doubts": ["Some of these results are doubtful; see the notes after them."], "whole_molecule": {"held_by": "3 bonds between its Mo and the face's Ru and 3 bonds between its N and the face's Ru", "shortest_distances_Å": {"its Mo to the face's Ru": 2.57, "its N to the face's Ru": 2.13}, "its_most_stretched_bond": "Mo–N, by 10%", "bader_charge_of_the_bound_molecule_e": -0.12, "binding_energy_eV": {"r²SCAN+rVV10": -4.4, "rev-vdW-DF2": -3.73, "optB88-vdW": -3.64, "spread": "0.76 eV (17%)"}, "vibrations": "calculated", "desorption": {"log10_prefactor_per_second_at_250_C": 22.9, "log10_rate_constant_per_second": {"r²SCAN+rVV10": [-29.3, -19.3, -12.6], "rev-vdW-DF2": [-21.3, -12.9, -7.2], "optB88-vdW": [-20.2, -12.0, -6.4], "spread": [9.1, 7.3, 6.2]}}}, "fastest_reaction_by_r²SCAN+rVV10_at_250_C": {"equation": "Mo(NMe₂)₄ → C₈H₂₃MoN₄* + H*, by C–H scission", "doubts": ["Some of these results are doubtful; see the notes after them."], "sort": "scission of one of its C–H bonds", "lengths_at_its_top_Å": {"C–H, parting": 1.51}, "bader_charge_of_the_gas's_atoms_at_its_end_e": -0.57, "barrier_eV": {"r²SCAN+rVV10": 0.33, "rev-vdW-DF2": 0.3, "optB88-vdW": 0.38, "spread": "0.08 eV (24%)"}, "top_eV": {"r²SCAN+rVV10": -4.08, "rev-vdW-DF2": -3.43, "optB88-vdW": -3.26, "spread": "0.82 eV (20%)"}, "reaction_energy_eV": {"r²SCAN+rVV10": -5.03, "rev-vdW-DF2": -4.32, "optB88-vdW": -4.12, "spread": "0.91 eV (18%)"}, "vibrations": "calculated", "log10_prefactor_per_second_at_250_C": 13.0, "notes_on_the_results": {"doubts": ["On its path the molecule comes near its periodic image, so the values include that contact."]}}, "log10_rate_of_the_fastest_reaction_per_site_per_second": {"r²SCAN+rVV10": [4.2, 4.1, 4.1], "rev-vdW-DF2": [4.2, 4.1, 4.1], "optB88-vdW": [4.2, 4.1, 4.1], "spread": [0.0, 0.0, 0.0]}, "other_reactions": [{"equation": "Mo(NMe₂)₄ → Mo(NMe₂)₃* + NMe₂*", "doubts": ["Some of these results are doubtful; see the notes after them."], "r²SCAN+rVV10": {"top_eV": -4.07, "reaction_energy_eV": -5.26}, "notes_on_the_results": {"doubts": ["On its path the molecule comes near its periodic image, so the values include that contact."]}}], "notes_on_the_results": {"doubts": ["The bound molecule comes within 2.7 Å of its periodic image, so its energy includes that contact."]}}, "SiO₂": {"cell": "1.45 nm², 101 atoms before the gas, 1×1 k-points and 540 eV", "whole_molecule": {"held_by": "2 hydrogen bonds between its N and the face's H", "shortest_distances_Å": {"its N to the face's H": 1.6}, "bader_charge_of_the_bound_molecule_e": 0.19, "binding_energy_eV": {"r²SCAN+rVV10": -1.38, "rev-vdW-DF2": -1.27, "optB88-vdW": -1.58, "HSE06-D3(BJ)": -1.42, "ωB97M-V": -1.3, "spread": "0.31 eV (22%)"}, "vibrations": "calculated", "desorption": {"log10_prefactor_per_second_at_250_C": 19.6, "log10_rate_constant_per_second": {"r²SCAN+rVV10": [4.1, 7.1, 9.1], "rev-vdW-DF2": [5.4, 8.1, 10.0], "optB88-vdW": [1.8, 5.2, 7.5], "HSE06-D3(BJ)": [3.7, 6.7, 8.8], "ωB97M-V": [5.1, 7.9, 9.8], "spread": [3.6, 2.9, 2.5]}}}, "fastest_reaction_by_r²SCAN+rVV10_at_250_C": {"equation": "O–H* + Mo(NMe₂)₄ → O–Mo(NMe₂)₃* + HNMe₂", "doubts": ["Some of these results are doubtful; see the notes after them."], "sort": "exchange of its NMe₂ with the face's O–H", "reaction_energy_with_the_by_product_in_the_gas_eV": {"r²SCAN+rVV10": -1.19, "rev-vdW-DF2": -1.06, "optB88-vdW": -1.35, "HSE06-D3(BJ)": -1.28, "ωB97M-V": -1.29, "spread": "0.29 eV (24%)"}, "desorption_barrier_of_the_by_product_eV": {"r²SCAN+rVV10": 0.58, "rev-vdW-DF2": 0.45, "optB88-vdW": 0.6, "HSE06-D3(BJ)": 0.39, "ωB97M-V": 0.6, "spread": "0.21 eV (36%)"}, "vibrations": "calculated", "notes_on_the_results": {"doubts": ["No barrier was found on the path to its product, so its rate is an upper limit."]}}, "log10_rate_of_the_fastest_reaction_per_site_per_second": {"r²SCAN+rVV10": [4.2, 4.1, 4.1], "rev-vdW-DF2": [4.2, 4.1, 4.1], "optB88-vdW": [4.2, 4.1, 4.1], "HSE06-D3(BJ)": [4.2, 4.1, 4.1], "ωB97M-V": [4.2, 4.1, 4.1], "spread": [0.0, 0.0, 0.0]}}}, "co_reactant_on_the_clean_surface": {"Ru(0001)": {"cell": "1.01 nm², 64 atoms before the gas, 3×3 k-points and 510 eV", "doubts": ["Some of these results are doubtful; see the notes after them."], "whole_molecule": {"held_by": "2 bonds between its H and the face's Ru", "shortest_distances_Å": {"its H to the face's Ru": 1.7}, "its_most_stretched_bond": "H–H, by 28%", "bader_charge_of_the_bound_molecule_e": -0.07, "binding_energy_eV": {"r²SCAN+rVV10": -0.68, "rev-vdW-DF2": -0.51, "optB88-vdW": -0.43, "spread": "0.25 eV (37%)"}, "vibrations": "calculated", "desorption": {"log10_prefactor_per_second_at_250_C": 14.7, "log10_rate_constant_per_second": {"r²SCAN+rVV10": [7.1, 8.5, 9.5], "rev-vdW-DF2": [9.1, 10.2, 10.9], "optB88-vdW": [10.1, 11.0, 11.6], "spread": [3.0, 2.5, 2.1]}}}, "fastest_reaction_by_r²SCAN+rVV10_at_250_C": {"equation": "H₂ → H* + H*", "doubts": ["Some of these results are doubtful; see the notes after them."], "sort": "scission of its H–H bond", "lengths_at_its_top_Å": {"H–H, parting": 1.17}, "bader_charge_of_the_gas's_atoms_at_its_end_e": -0.56, "barrier_eV": {"r²SCAN+rVV10": 0.02, "rev-vdW-DF2": 0.03, "optB88-vdW": 0.04, "spread": "0.02 eV"}, "top_eV": {"r²SCAN+rVV10": -0.66, "rev-vdW-DF2": -0.48, "optB88-vdW": -0.38, "spread": "0.28 eV (42%)"}, "reaction_energy_eV": {"r²SCAN+rVV10": -1.38, "rev-vdW-DF2": -1.17, "optB88-vdW": -1.04, "spread": "0.34 eV (25%)"}, "vibrations": "calculated", "notes_on_the_results": {"doubts": ["By r²SCAN+rVV10 at 250 °C its H could return within a second, so its rate holds only if that H is carried off."]}}, "log10_rate_of_the_fastest_reaction_per_site_per_second": {"r²SCAN+rVV10": [6.3, 6.2, 6.2], "rev-vdW-DF2": [6.3, 6.2, 6.2], "optB88-vdW": [6.3, 6.2, 6.2], "spread": [0.0, 0.0, 0.0]}, "notes_on_the_results": {"doubts": ["The bound molecule has a bond far longer than in the gas (H–H, by 28%), so it's only loosely called whole."]}}}, "co_reactant_on_what_the_precursor_leaves_at_250_C": {"SiO₂": {"the_fragment": "It's the product of O–H* + Mo(NMe₂)₄ → O–Mo(NMe₂)₃* + HNMe₂. The fragment is taken as given. By r²SCAN+rVV10 at 250 °C and 10 Pa it forms at 10^4.1 s⁻¹ for each site. An atom that is called the face's may be the fragment's.", "cell": "1.45 nm², 128 atoms before the gas, 1×1 k-points and 540 eV", "doubts": ["Some of these results are doubtful; see the notes after them."], "whole_molecule": {"held_by": "2 bonds between its H and the face's Mo", "shortest_distances_Å": {"its H to the face's Mo": 1.76}, "its_most_stretched_bond": "H–H, by 23%", "bader_charge_of_the_bound_molecule_e": -0.16, "binding_energy_eV": {"r²SCAN+rVV10": -0.18, "rev-vdW-DF2": -0.11, "optB88-vdW": -0.09, "HSE06-D3(BJ)": 0.1, "ωB97M-V": 0.13, "spread": "0.31 eV (172%)"}, "vibrations": "calculated", "desorption": {"log10_rate_constant_per_second": {"r²SCAN+rVV10": ["at once", "at once", "at once"], "rev-vdW-DF2": ["at once", "at once", "at once"], "optB88-vdW": ["at once", "at once", "at once"], "HSE06-D3(BJ)": ["at once", "at once", "at once"], "ωB97M-V": ["at once", "at once", "at once"]}}}, "fastest_reaction_by_r²SCAN+rVV10_at_250_C": {"equation": "Mo(NMe₂)₃* + H₂ → MoH(NMe₂)₂* + HNMe₂", "sort": "transfer of its hydrogen to the fragment's NMe₂", "lengths_at_its_top_Å": {"H–H, parting": 1.09, "H–N, forming": 1.28, "Mo–H, forming": 1.83}, "barrier_eV": {"r²SCAN+rVV10": 1.02, "rev-vdW-DF2": 1.05, "optB88-vdW": 1.08, "HSE06-D3(BJ)": 0.81, "ωB97M-V": 0.79, "spread": "0.29 eV (28%)"}, "top_eV": {"r²SCAN+rVV10": 0.84, "rev-vdW-DF2": 0.93, "optB88-vdW": 0.99, "HSE06-D3(BJ)": 0.91, "ωB97M-V": 0.92, "spread": "0.15 eV (18%)"}, "reaction_energy_with_the_by_product_in_the_gas_eV": {"r²SCAN+rVV10": 0.84, "rev-vdW-DF2": 0.89, "optB88-vdW": 0.98, "HSE06-D3(BJ)": 0.77, "ωB97M-V": 0.74, "spread": "0.24 eV (29%)"}, "desorption_barrier_of_the_by_product_eV": {"r²SCAN+rVV10": 0.76, "rev-vdW-DF2": 0.66, "optB88-vdW": 0.7, "HSE06-D3(BJ)": 0.56, "ωB97M-V": 0.8, "spread": "0.24 eV (32%)"}, "vibrations": "calculated", "log10_prefactor_per_second_at_250_C": 13.8}, "log10_rate_of_the_fastest_reaction_per_site_per_second": {"r²SCAN+rVV10": [-6.8, -4.7, -3.3], "rev-vdW-DF2": [-8.0, -5.7, -4.2], "optB88-vdW": [-8.6, -6.2, -4.6], "HSE06-D3(BJ)": [-7.6, -5.4, -3.9], "ωB97M-V": [-7.8, -5.6, -4.1], "spread": [1.8, 1.5, 1.3]}, "notes_on_the_results": {"doubts": ["The bound molecule has a bond far longer than in the gas (H–H, by 23%), so it's only loosely called whole.", "D3's coefficients for Mo switch near these structures, by a step of about 0.09 eV for each such atom, so HSE06-D3(BJ)'s values are less sure."]}}}, "comparison": {"about": "These are calculated steps on ideal slabs, and no forecast of whether or where a film grows, even where the methods agree. A rule that we built on such steps called 22 of 50 published cases of selective deposition rightly (44%), where always saying “no selectivity” gets 25. What follows comes from the same states as the rates above. The precursor's uptake is how often an empty site gains it for at least a second. Where the bound molecule stays that long, every collision is assumed to count, less any that a calculated saddle before that state turns back. Otherwise it's the collisions times the chance of its likeliest reaction that leaves its central atom there. It has a range where a product can fall back or carry that atom off, or where the whole molecule, if it ignored its neighbours, would fill most sites but leaves within a second, as the further step that uses that state up takes a second or no time. Where r²SCAN+rVV10 has a by-product leave within that second, its calculated exit is the further step, and gives no range.", "log10_of_the_precursor's_uptake_on_Ru(0001)_over_that_on_SiO₂": {"r²SCAN+rVV10": [0.0, 0.0, 0.0], "rev-vdW-DF2": [0.0, 0.0, 0.0], "optB88-vdW": [0.0, 0.0, 0.0], "spread": [0.0, 0.0, 0.0]}, "at_250_C": "By r²SCAN+rVV10, on Ru(0001) the precursor binds by 4.4 eV and stays, and is assumed to be taken up at every collision, which is an upper limit, as any barrier on its way in is left out. On SiO₂ the precursor is taken up by reacting (O–H* + Mo(NMe₂)₄ → O–Mo(NMe₂)₃* + HNMe₂), at about 10^4 s⁻¹. On SiO₂ DFT didn't search for a barrier on the way to that path's start, so the rate may be too high. Its calculated uptake is within tenfold on the two by all 3 methods. It's over 1 s⁻¹ on both by all 3 methods."}}